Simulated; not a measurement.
{"formula": "KMnNpTe3", "space_group": "P2_1/m", "property": "effective masses", "method": {"name": "r²SCAN+rVV10 without spin–orbit coupling or phonons, as the bare bands' conductivity masses, averaged over each edge's carriers at 300 K", "program": "The DFT code and BoltzTraP2 26.3.1", "known_error": "We have no test on magnets or on bands as narrow as its electrons', whose masses depend strongly on the functional, and whose real carriers often hop as small polarons."}, "notes": ["A carrier's mass is the harmonic mean over directions.", "The distance to the next band is the least at one k-point, among the states within 0.1 eV of the edge.", "The moments are held in their order, which a real crystal may have lost at 300 K. Another order, even of nearly the same energy, can halve or double a heavy mass.", "Values are capped at 50 mₑ. A heavier mass is only rough, and the interpolation's noise can make it far too light.", "In reality an actinide's 5f bands are much changed by spin–orbit coupling and by correlation, which are left out, so the figures for any edge that is made of them are only a rough guide.", "The remaining notes are on the crystal's structure and ground state.", "A partly filled 5f shell has several states in r²SCAN, and a calculation can end in one that is up to 0.1 eV per atom above the lowest, with another gap and another ranking of the magnetic orders.", "The ground state's moments on neptunium are the spins alone, without the orbital moments that spin–orbit coupling brings. The real moments on neptunium, and their order, may be quite different, or they may vanish.", "With moments on an open 5f shell, the gap in r²SCAN+rVV10 was typically one to two thirds of HSE06's in our tests, both without spin–orbit coupling, which may narrow them.", "r²SCAN+rVV10 can choose the wrong magnetic order, or give one to a crystal that really has none."], "caution": "Some of these results are doubtful; see the notes after them.", "structure": {"cell": {"a": 9.576, "b": 4.49, "c": 10.215, "beta": 105.27}, "sites": [["K", "2e", 0.1988, 0.25, 0.2345], ["Mn", "2e", 0.0791, 0.25, 0.5987], ["Np", "2e", 0.6722, 0.25, 0.1434], ["Te", "2e", 0.1001, 0.25, 0.8655], ["Te", "2e", 0.5458, 0.25, 0.8286], ["Te", "2e", 0.7904, 0.25, 0.4729]], "relaxed_in": "r²SCAN+rVV10", "starting_structure": "a calculated one from the Alexandria database"}, "values": {"electron_mass_mₑ": 3.1, "electron_masses_by_direction_mₑ": {"along b": 1.6, "at 2° from c": 3.3, "at 2° from the normal to the bc plane": "over 50"}, "electron_density_of_states_mass_mₑ": 4.0, "effective_density_of_conduction_states_at_300_K_per_cm3": 2e+20, "distance_to_the_next_conduction_band_of_its_spin_eV": 0.0, "hole_mass_mₑ": 0.72, "hole_masses_by_direction_mₑ": {"along b": 0.24, "at 3° from [10−1]": "over 50", "along [101]": "over 50"}, "hole_density_of_states_mass_mₑ": 2.7, "effective_density_of_valence_states_at_300_K_per_cm3": 1.1e+20, "distance_to_the_next_valence_band_of_its_spin_eV": 0.17}, "ground_state": {"method": "r²SCAN+rVV10", "program": "dft", "energy_above_hull_meV_per_atom": 14, "magnetic_order": "antiferromagnetic"}, "notes_on_the_results": {"notes": ["Electrons: 1.56 mₑ along b, 3.31 at 2° from c and 73 at 2° from the normal to the bc plane, with a harmonic mean of 3.14. Their density-of-states mass, with all bands and valleys, is 3.96 mₑ. Two bands of one spin meet at the edge, to within 5 meV.", "Holes: 0.24 mₑ along b, 1100 at 3° from [10−1] and 1800 along [101], with a harmonic mean of 0.72. Their density-of-states mass, with all bands and valleys, is 2.65 mₑ. At the edge's own wavevector, the next band of its spin lies 0.19 eV lower. Among the states within 0.1 eV of the edge, that vertical distance falls to about 0.17 eV.", "The gap of these bands, 0.70 eV, is well under HSE06's, 1.73, so a light band's mass is probably too light.", "The magnetic cell is twice as large as the crystal's primitive cell. That folds the bands, so the next band can be the same one, brought from another wavevector."]}, "run_times": {"this_property": ["r²SCAN+rVV10 single point with band energies, 6 runs (24 atoms, 40 k-points, spin-polarised): from 13 min (bands at 25 k-points) to 24 min (bands at 320 k-points) on 16 vCPUs (Intel Xeon), summing to 1.8 h.", "BoltzTraP2, band interpolation and Boltzmann transport (24 atoms, 14 bands, 622 irreducible k-points): 15 s on 4 vCPUs (AMD EPYC).", "Together these used 29 vCPU-hours."]}}